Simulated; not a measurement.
{"reaction": "AlEtCl2 → AlHCl2 + C2H4", "what": "β-Hydride elimination from Et in dichloro(ethyl)aluminium, in the gas", "ligands": {"Et": "ethyl"}, "about": "Each species is calculated as one uncharged molecule in vacuum, in its lowest form found, whatever its form in a real solid, liquid or vapour. Molecules are chosen to fill series, and some have never been made.", "series": ["β-Hydride elimination from Et in MEtCl2, in the gas", "β-Hydride elimination from X in AlCl2X, in the gas", "β-Hydride elimination from Et in AlEtZ2, in the gas"], "method": {"program": "The DFT code, in Gaussian basis sets, with all electrons and scalar relativity (X2C).", "structures": "Shapes, conformers and spins were searched with the learned potential OrbMol-v2. The lowest few of each spin were then relaxed in PBE0-D3(BJ), which also gave the harmonic vibrations. That used x2c-TZVPPall on C and H, and the energies' basis on other atoms.", "energies": "Single points on those structures, each with a search for lower electronic states, in x2c-TZVPPall (quadruple zeta from K on) with added diffuse functions, and with no counterpoise correction. Open shells are unrestricted, and so is a singlet where that lowers it. Each species has the spin that is lowest in ωB97M-V, which is the main method. ωB97M(2) is a double hybrid.", "CCSD(T)": "On restricted Hartree–Fock orbitals, in x2c-TZVPPall, plus MP2's change on going to x2c-QZVPPall with added diffuse functions. Hf to Hg instead have cc-pwCVTZ-PP and cc-pwCVQZ-PP, with core potentials. The valence is correlated, with any shells just under it, and the rest is frozen. It isn't extrapolated to a complete basis.", "thermal_terms": "An ideal gas at 1 bar, of rigid rotors with PBE0-D3(BJ)'s unscaled harmonic vibrations. The entropy of modes under about 100 cm⁻¹ is damped by Grimme's formula. Only one conformer counts, so entropies and free energies of floppy molecules are rough. All the methods share these terms, and the spin–orbit shift.", "charges_and_bond_orders": "Intrinsic charges and spin populations come from the DFT code's own form of intrinsic atomic orbitals, and bond orders are Wiberg–Mayer indices in similar orbitals.", "spin_orbit_coupling": "Only degenerate radicals' first-order lowering is counted, from their PBE0 orbitals, or for a free atom from the DFT code's built-in PBE atom."}, "check_against_measurements": "This kind of step is unchecked, as the check had no such case. On 16 measured enthalpies of reductive elimination (of H2, CH4, SiH4 or a halogen, mostly from groups 13 and 14), ωB97M-V is off by a mean of 11 kJ/mol (3.7%), and passes the marks that were set beforehand.", "check_of_the_search": "Of 139 random reactions that were searched again, with 2.5 times the effort and other random starts, 0 of 263 species and 2 of 32 saddles came out over 4 kJ/mol lower. The largest fall in a barrier was 41 kJ/mol (13%). The reaction enthalpies moved by a mean of 0.1 kJ/mol (0.04%). That leaves out 1 whose repeat hadn't ended.", "products_less_reactants": {"enthalpy_at_298_K_kJ_per_mol": {"ωB97M-V": 130.3, "PBE0-D3(BJ)": 144.6, "r²SCAN-D4": 136.7, "ωB97M(2)": 130.0, "CCSD(T)": 123.7}, "agreement": "The 5 values agree on its sign. They span 21 kJ/mol, or 16% of ωB97M-V's.", "its_parts_kJ_per_mol": {"ωB97M-V electronic energy": 146.9, "spin–orbit shift": 0.0, "PBE0-D3(BJ) zero-point energy": -18.3, "heating to 298 K": 1.6}, "PBE0-D3(BJ)_entropy_at_298_K_J_per_mol_K": 140, "ωB97M-V_Gibbs_energy_at_1_bar_kJ_per_mol": {"298 K": 88, "500 K": 58, "700 K": 29}, "D3(BJ)_dispersion's_part_of_PBE0's_value_kJ_per_mol": 8.3}, "barrier": {"path": "One step, in the reactant's spin, in which a hydrogen moves from the ligand's β carbon to the centre, through a four-membered ring. No other mechanism was searched, and one may be faster.", "search": "It's the lowest found in 16 tries with the learned potential OrbMol-v2, refined in PBE0-D3(BJ). It was followed downhill to both sides in PBE0-D3(BJ) too.", "check_against_measurements": "A check on 9 measured activation energies (of β-hydride elimination from alkyls of B, Al and Ga, and of the decay of SiH4, Si2H6 and GeH4) missed its marks, as only 5 gave a saddle in PBE0. With ωB97M-V added for such saddles, 9 of the same cases give one, and ωB97M-V is off by a mean of 10 kJ/mol (6.3%), and most on Si2H6, whose saddle lies under its products. Its changes between like molecules are 83% off, and too few are clear for a verdict.", "from_the_separate_reactants_to_the_saddle_without_tunnelling": {"enthalpy_at_298_K_kJ_per_mol": {"ωB97M-V": 154.5, "PBE0-D3(BJ)": 148.1, "r²SCAN-D4": 137.6, "ωB97M(2)": 159.7, "CCSD(T)": 157.5}, "agreement": "The 5 values agree on its sign. They span 22 kJ/mol, or 14% of ωB97M-V's.", "its_parts_kJ_per_mol": {"ωB97M-V electronic energy": 167.9, "spin–orbit shift": 0.0, "PBE0-D3(BJ) zero-point energy": -11.0, "heating to 298 K": -2.4}, "PBE0-D3(BJ)_entropy_at_298_K_J_per_mol_K": -20, "ωB97M-V_Gibbs_energy_at_1_bar_kJ_per_mol": {"298 K": 160, "500 K": 163, "700 K": 166}, "D3(BJ)_dispersion's_part_of_PBE0's_value_kJ_per_mol": -1.9}, "saddle_in_PBE0-D3(BJ)": {"imaginary_wavenumber_cm⁻¹": 662, "breaking": [{"bond": "C–H", "length_Å": 1.737, "order": 0.28}, {"bond": "Al–C", "length_Å": 2.094, "order": 0.41}], "forming": [{"bond": "Al–H", "length_Å": 1.653, "order": 0.5}], "moving_hydrogen's_intrinsic_charge_e": -0.16, "centre's_intrinsic_charge_e": 0.96, "atoms_Å": "Al 0.000 0.000 0.000; C -0.983 -1.125 1.663; C -0.012 -1.855 0.972; H -2.037 -1.274 1.462; H -0.760 -0.674 2.622; H -1.182 0.488 1.049; H -0.326 -2.580 0.231; H 0.971 -1.971 1.410; Cl 1.798 1.012 0.388; Cl -0.768 -0.193 -1.944"}}, "rates": {"method": "Transition-state theory for this one path, with no tunnelling or recrossing. It's capped where the step or its reverse would outrun the collisions of hard spheres 5 Å across. It's the forward rate alone, in the high-pressure limit, so a small molecule at a reactor's pressure can be far slower, and a surface far faster. The rates aren't checked against measurements, and an error of 10 kJ/mol changes one 8-fold at 300 °C. The methods share their entropies, whose error can be tenfold too, and isn't in the spread.", "200 °C": {"log10_of_the_rate_per_s": {"ωB97M-V": -5.0, "PBE0-D3(BJ)": -4.3, "r²SCAN-D4": -3.1, "ωB97M(2)": -5.6, "CCSD(T)": -5.3}, "spread_across_methods_in_powers_of_ten": 2.4, "in_ωB97M-V": {"set_by": "the saddle", "ΔH_kJ_per_mol": 154, "log10_of_the_prefactor_of_exp(−ΔH/RT)_per_s": 12.0}}, "300 °C": {"log10_of_the_rate_per_s": {"ωB97M-V": -1.9, "PBE0-D3(BJ)": -1.3, "r²SCAN-D4": -0.4, "ωB97M(2)": -2.4, "CCSD(T)": -2.2}, "spread_across_methods_in_powers_of_ten": 2.0, "in_ωB97M-V": {"set_by": "the saddle", "ΔH_kJ_per_mol": 154, "log10_of_the_prefactor_of_exp(−ΔH/RT)_per_s": 12.1}}, "400 °C": {"log10_of_the_rate_per_s": {"ωB97M-V": 0.3, "PBE0-D3(BJ)": 0.8, "r²SCAN-D4": 1.6, "ωB97M(2)": -0.1, "CCSD(T)": 0.1}, "spread_across_methods_in_powers_of_ten": 1.7, "in_ωB97M-V": {"set_by": "the saddle", "ΔH_kJ_per_mol": 154, "log10_of_the_prefactor_of_exp(−ΔH/RT)_per_s": 12.2}}}, "species": [{"species": "AlEtCl2", "name": "dichloro(ethyl)aluminium", "formula": "C2H5AlCl2", "spin": "singlet", "starts_relaxed": {"by the learned potential": 24, "by DFT, until clearly higher": 2}, "in_PBE0-D3(BJ)": {"bonds_to_the_centre": [{"ligand": "Et", "count": 1, "distances_Å": {"Al–C": 1.938}, "bond_order": 0.83, "relaxed_force_constant_N_per_m": 236, "ligand's_intrinsic_charge_e": -0.33}, {"ligand": "Cl", "count": 2, "distances_Å": {"Al–Cl": 2.092}, "bond_order": 0.95, "relaxed_force_constant_N_per_m": 256, "ligand's_intrinsic_charge_e": -0.37}], "angles_degrees": {"C–Al–Cl": [121, 122], "Cl–Al–Cl": [117]}, "centre's_charge_e": {"intrinsic": 1.06, "Bader": 2.33}, "dipole_moment_D": 2.18, "highest_filled_level_eV": -8.32, "orbital_gap_eV": 7.4, "zero_point_energy_kJ_per_mol": 178.4, "entropy_at_298_K_J_per_mol_K": 367, "strongest_harmonic_infrared_bands_[cm⁻¹,km/mol]": [[591, 185], [604, 28], [664, 91], [3045, 31], [3111, 22]], "atoms_Å": "Al 0.000 0.000 0.000; C -1.336 -0.787 2.493; C -0.828 -1.318 1.154; H -1.782 -1.581 3.096; H -0.532 -0.340 3.081; H -2.094 -0.013 2.358; H -1.639 -1.785 0.583; H -0.096 -2.120 1.303; Cl 0.196 1.996 0.594; Cl 0.739 -0.497 -1.892"}}, {"species": "AlHCl2", "name": "dichlorohydridoaluminium", "formula": "HAlCl2", "spin": "singlet", "starts_relaxed": {"by the learned potential": 16, "by DFT, until clearly higher": 3}, "in_PBE0-D3(BJ)": {"bonds_to_the_centre": [{"ligand": "H", "count": 1, "distances_Å": {"Al–H": 1.561}, "bond_order": 0.88, "relaxed_force_constant_N_per_m": 231, "ligand's_intrinsic_charge_e": -0.23}, {"ligand": "Cl", "count": 2, "distances_Å": {"Al–Cl": 2.081}, "bond_order": 0.97, "relaxed_force_constant_N_per_m": 269, "ligand's_intrinsic_charge_e": -0.36}], "angles_degrees": {"Cl–Al–Cl": [118], "Cl–Al–H": [121]}, "centre's_charge_e": {"intrinsic": 0.96, "Bader": 2.33}, "dipole_moment_D": 1.05, "highest_filled_level_eV": -9.34, "orbital_gap_eV": 7.85, "zero_point_energy_kJ_per_mol": 25.9, "entropy_at_298_K_J_per_mol_K": 289, "strongest_harmonic_infrared_bands_[cm⁻¹,km/mol]": [[450, 102], [481, 42], [583, 36], [655, 290], [2009, 100]], "atoms_Å": "Al 0.000 0.000 0.000; H 0.319 0.929 -1.214; Cl 1.432 -0.376 1.463; Cl -1.868 -0.896 0.199"}}, {"species": "C2H4", "name": "ethylene", "formula": "C2H4", "smiles": "C=C", "spin": "singlet"}], "run_times": ["search over shapes, conformers and spins, with the learned potential OrbMol-v2, 3 runs (4 to 10 atoms): 14 to 40 s each on 4 vCPUs (AMD EPYC).", "PBE0-D3(BJ) relaxations and vibrations, in the DFT code, 3 runs (4 to 10 atoms): 10 to 94 s each on 4 vCPUs (AMD EPYC).", "single points in four functionals, with PBE0's charges and bond orders, in the DFT code, 4 runs (4 to 10 atoms): 17 to 75 s each on 4 vCPUs (AMD EPYC).", "CCSD(T) in a triple-zeta basis, and MP2 in a quadruple-zeta one, in the DFT code, 2 runs (10 atoms): 26 to 29 s each on 16 vCPUs (AMD EPYC).", "CCSD(T) in a triple-zeta basis, and MP2 in a quadruple-zeta one, in the DFT code, 2 runs (4 to 6 atoms): 5 to 13 s each on 4 vCPUs (AMD EPYC).", "search for the saddle point, with the learned potential OrbMol-v2 (10 atoms): 106 s on 4 vCPUs (AMD EPYC).", "PBE0-D3(BJ) saddle search and vibrations, in the DFT code (10 atoms): 159 s on 4 vCPUs (AMD EPYC)."]}